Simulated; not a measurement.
{"formula": "Cu2MnS3", "space_group": "Fdd2", "property": "band gap", "method": {"name": "HSE06, without phonons or spin–orbit coupling", "program": "dft", "known_error": "In our tests HSE06 and r²SCAN disagreed on which magnets are half-metals, as on Co₂MnSi and Co₂FeSi, and we have no test of one spin's gap against measurement."}, "notes": ["HSE06 exaggerates a metal's splitting of the spins, and can make a half-metal of one that really has no such gap, or no moments.", "The calculation keeps the crystal's symmetry, so it could miss a gap that needs orbitals or charges to order, or atoms to pair.", "The remaining notes are on the crystal's structure and ground state.", "Without a U, r²SCAN can turn an insulating sulfide or selenide with moments into a metal, as r²SCAN did GaV₄S₈ in our tests, though most such metals had no gap in HSE06 either.", "r²SCAN can give a metal moments that are too large, or that the real one lacks, and can choose the wrong order."], "structure": {"cell": {"a": 7.442, "b": 22.274, "c": 10.544}, "sites": [["Cu", "8a", 0, 0, 0], ["Cu", "8a", 0, 0, 0.4983], ["Cu", "16b", 0.0039, 0.1669, 0.4967], ["Mn", "16b", 0.004, 0.3321, 0.4978], ["S", "16b", -0.0046, 0.4178, 0.372], ["S", "16b", 0.0004, 0.2508, 0.8711], ["S", "16b", -0.0018, 0.0832, 0.3747]], "relaxed_in": "r²SCAN", "starting_structure": "a calculated one from the Alexandria database"}, "values": {"band_gap_eV": 0.0, "gap_of_one_spin_eV": 3.01}, "ground_state": {"method": "r²SCAN", "program": "dft", "energy_above_hull_meV_per_atom": 16, "band_gap_eV": 0.0, "magnetic_order": "ferrimagnetic"}, "notes_on_the_results": {"notes": ["It is a half-metal in HSE06: the minority spin has a gap of 3.01 eV, with the Fermi level about 0.3 eV above the gap's lower edge.", "In r²SCAN it isn't a half-metal."]}, "run_times": {"this_property": ["HSE06 single point with band energies, 2 runs (24 atoms, 48 k-points, bands at 12 k-points, spin-polarised): 21 to 22 min each on 32 vCPUs (AMD EPYC).", "PBEsol+U single point, 2 runs (24 atoms, 9 k-points, spin-polarised): 17 to 23 s each on 4 vCPUs (AMD EPYC).", "PBEsol+U search for the lowest filling of the orbitals (24 atoms, 9 k-points, spin-polarised, light settings): 1.8 min on 4 vCPUs (AMD EPYC).", "Together these used 23 vCPU-hours."]}}